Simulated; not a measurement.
{"formula": "AgZnInTe3", "space_group": "Cm", "property": "surface energy and band edges", "of": {"face": "(2 0 -1)", "terminations": ["Te, with In at 0.33 Å beneath it as cut", "Ag, with Te at 0.63 Å beneath it as cut"]}, "method": {"name": "r²SCAN+rVV10 on a slab", "program": "dft"}, "notes": ["The cut breaks 6.1 Ag–Te (2.75 Å) and 3.0 In–Te (2.80 Å) bonds per nm², for the two new faces together.", "The slab's two sides differ, so its energy and stress are their means, and any pair of numbers is in the order of the terminations.", "The slab is bare and stoichiometric. A learned potential (PET-OMat) chose its cut.", "The values leave out spin–orbit coupling.", "The remaining notes are on the crystal's structure and ground state.", "r²SCAN+rVV10 puts Cu's and Ag's filled d levels too high, so such a compound's gap is typically 0.6 to 1.1 eV too narrow, and can close.", "With spin–orbit coupling a gap in r²SCAN+rVV10 is usually too narrow, so it needn't be nearer the real one than the gap without."], "caution": "Some of these results are doubtful; see the notes after them.", "values": {"mean_surface_energy_J_per_m2": null, "ionisation_energy_eV": null, "electron_affinity_eV": null}, "structure": {"cell": {"a": 14.823, "b": 4.45, "c": 6.367, "beta": 115.52}, "sites": [["Ag", "2a", 0, 0, 0], ["Zn", "2a", 0.3389, 0, 0.3382], ["In", "2a", 0.6688, 0, 0.6552], ["Te", "2a", 0.1746, 0, 0.9364], ["Te", "2a", 0.4945, 0, 0.2489], ["Te", "2a", 0.8377, 0, 0.5656]], "relaxed_in": "r²SCAN+rVV10", "starting_structure": "a calculated one, made by putting other elements into a structure from the Materials Project or the Crystallography Open Database and relaxing it with the learned potential PET-OMat", "slab": {"atoms": 24, "thickness_A": 23.0, "surface_cell": {"a": 4.45, "b": 7.73, "gamma": 73.3}}}, "ground_state": {"method": "r²SCAN+rVV10", "program": "dft", "energy_above_hull_meV_per_atom": 14, "magnetic_order": "none"}, "notes_on_the_results": {"notes": ["Those differ slightly, which adds to the error of any difference between the runs, and can by itself fail a check.", "As cut, the slab has an electric field inside, from a polar cut or from charge that passes between its sides, and it wasn't relaxed. Another termination of this face needn't have one. Such a field tilts a slab's levels, and makes its energy depend on its thickness. So its figures are unreliable, and none is given as a value."], "on_the_method": {"known_error": "None applies, since it gives no value."}}, "run_times": {"this_property": ["The learned potential PET-OMat, first guess at the structure, which DFT may not use (6 atoms): 8 s on 4 vCPUs (Intel Xeon).", "The learned potential PET-OMat, screening and relaxations of candidate slabs, 5 runs (at most 128 atoms): from 35 s (1 face) to 3.0 min (15 faces) on 16 vCPUs, summing to 5.8 min.", "r²SCAN+rVV10 relaxation in a fixed cell (30 atoms, 8 k-points, cell with vacuum, 6 steps): 2.4 min on 4 vCPUs (Intel Xeon 6975P-C).", "r²SCAN+rVV10 relaxation in a fixed cell (48 atoms, 8 k-points, cell with vacuum, 6 steps): 66 s on 16 vCPUs (AMD EPYC).", "r²SCAN+rVV10 single point, 4 runs: from 13 s (6 atoms, 240 k-points) to 70 s (48 atoms, 15 k-points, cell with vacuum) on 16 vCPUs, summing to 2.6 min.", "r²SCAN+rVV10 single point, 9 runs: from 28 s (6 atoms, 168 k-points) to 5.5 min (6 atoms, 1,092 k-points) on 4 vCPUs, summing to 16 min.", "r²SCAN+rVV10 single point, 5 runs: from 4 s (18 atoms, 117 k-points, cell with vacuum) to 11 s (48 atoms, 49 k-points, cell with vacuum) on one H100 GPU, summing to 32 s.", "r²SCAN+rVV10 single point with band energies, 2 runs (48 atoms, bands at 17 k-points, cell with vacuum): 1.9 min (12 k-points) and 2.2 min (15 k-points) on 16 vCPUs (AMD EPYC).", "HSE06 single point with band energies (6 atoms, 72 k-points, bands at 1 k-point): 19 s on 16 vCPUs (AMD EPYC).", "HSE06 single point, 2 runs: 37 s (6 atoms, 72 k-points) and 16 min (30 atoms, 6 k-points, cell with vacuum) on 16 vCPUs (AMD EPYC).", "r²SCAN+rVV10 single point with band energies, 2 runs (6 atoms, bands at 1 k-point): 8 s (72 k-points) and 13 s (135 k-points) on 4 vCPUs.", "r²SCAN+rVV10 single point, 12 runs: from 13 s (12 atoms, 96 k-points) to 4.0 min (48 atoms, 49 k-points, cell with vacuum) on 16 vCPUs (AMD EPYC), summing to 16 min.", "r²SCAN+rVV10 single point (6 atoms, 168 k-points): 27 s on 4 vCPUs (AMD EPYC).", "r²SCAN+rVV10 relaxation in a fixed cell, 2 runs (9 k-points, cell with vacuum, 6 steps): 52 s (30 atoms) and 2.0 min (48 atoms) on 16 vCPUs (AMD EPYC).", "HSE06 single point (30 atoms, 6 k-points, cell with vacuum): 2.5 min on 16 vCPUs (AMD EPYC).", "Together these used 15 vCPU-hours and 32 s of an H100.", "These runs were for 8 cuts of its faces together."]}}